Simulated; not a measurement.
{"formula": "Cs2MgGe3Se8", "space_group": "P2_12_12_1", "property": "a calculation that gave no result", "of": "relaxed structure and ground state", "method": {"name": "r²SCAN", "program": "ABINIT 10.8.3", "in_general": "The crystal is relaxed with density functional theory in ABINIT, a plane-wave PAW code, using r²SCAN, a meta-GGA functional, with spin. DFT starts from a learned potential's guess (PET-MAD or PET-OMat) where that lies near the starting structure, and from the starting structure too where the guess goes far. A few collinear magnetic orders are tried wherever a moment survives, and the relaxation keeps the starting symmetry unless such an order lowers it. All this is at 0 K, for perfectly ordered crystals, without zero-point energy, spin–orbit coupling, a Hubbard U or long-range dispersion forces. ABINIT's PAW files are the JTH set, which was made with PBE."}, "notes": ["Its times may leave out other runs that it had begun."], "structure": {"relaxed_in": null, "starting_structure": "a measured one from the Crystallography Open Database", "before_relaxation": {"space_group": "P2_12_12_1", "cell": {"a": 7.663, "b": 12.724, "c": 17.772}, "sites": [["Cs", "4a", 0.2306, 0.1874, 0.3483], ["Cs", "4a", 0.2442, 0.1261, 0.9462], ["Mg", "4a", 0.0193, 0.001, 0.6524], ["Ge", "4a", 0.0168, 0.5255, 0.3467], ["Ge", "4a", 0.235, 0.5501, 0.6776], ["Ge", "4a", 0.2399, 0.56, 0.017], ["Se", "4a", 0, 0.4027, 0.4497], ["Se", "4a", 0.0038, 0.9127, 0.2622], ["Se", "4a", 0.0089, 0.1212, 0.7677], ["Se", "4a", 0.0154, 0.1207, 0.5353], ["Se", "4a", 0.221, 0.3694, 0.6402], ["Se", "4a", 0.2285, 0.1313, 0.1501], ["Se", "4a", 0.2341, 0.3796, 0.053], ["Se", "4a", 0.2365, 0.3719, 0.8435]]}}, "notes_on_the_results": {"notes": ["Our own script stopped ABINIT's run of band energies, because its log had been silent for 30 minutes. But ABINIT logs only the first k-point of such a run, so it was probably still working. That is listed as an error, though the stop was ours."]}, "run_times": {"this_calculation": ["The learned potential PET-MAD, first guess at the structure, which DFT may not use (56 atoms): 18 s on 4 vCPUs (AMD EPYC).", "ABINIT, r²SCAN single point, 2 runs (56 atoms): 33 min (12 k-points) and 50 min (4 k-points, spin-polarised, light settings) on 16 vCPUs (AMD EPYC).", "The learned potential PET-OMat, finite-difference Hessian to precondition DFT's relaxation (56 atoms): 14 s on 4 vCPUs (Intel Xeon).", "ABINIT, r²SCAN relaxation (56 atoms, 4 k-points, 4 steps): 2.4 h on 16 vCPUs (AMD EPYC).", "ABINIT, r²SCAN single point with band energies, unfinished, 2 runs (56 atoms): 60 min (6 k-points) and 69 min (12 k-points) on 16 vCPUs (AMD EPYC).", "Together these used 96 vCPU-hours."]}}